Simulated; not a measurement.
{"material": "Sn(100) on TaSi₂(0001) (C40 structure)", "family": "metal films on silicides and a germanide", "design": {"metal": "Sn(100)", "substrate": "TaSi2(0001)"}, "interface": "Sn(100) on TaSi₂(0001) (C40 structure)", "metal_structure": "β-tin", "model": "A clean film on a clean face, at 0 K. It is strained to a common cell with at least six of its atoms to a layer, and never to a smaller one or a multiple of that, even where the two lattices match, so it usually meets the face at many different sites. The work of adhesion is the work to part them, or twice the metal's surface energy if that is less. The contact angle follows from it by the Young–Dupré equation.", "method": "r²SCAN+rVV10 with PAW at 450 eV, in the DFT code. The learned potential PET-MAD searched for the face's reconstruction and the film's placing, and DFT relaxed the lowest that it found, with the ceramic's lower half held and the film's outer layers rigid. There is no dipole correction. Each material's crystal and surface energy, and an insulator's band edges, were calculated once beforehand, and aren't among this design's timed runs.", "check_against_measurements": {"summary": "No measurement of wetting was found for these crystals, so the values are unchecked. On insulating oxides and halides, the same method's changes were 0.73 J/m² off, against 0.84 for predicting none.", "properties": {}}, "known_limit": "The work to part is the strained film's, while the metal's surface energy is the unstrained one. The contact angle, the cap on the work of adhesion and any interface energy therefore mix the two, and may be biased where the strain changes the film's area by over 5%, as it does in this cell. The size of that bias wasn't calculated.", "work_of_adhesion_J_per_m2": 1.19, "work_to_part_J_per_m2": 1.93, "work_to_part_before_sides_relax_J_per_m2": 2.21, "work_to_part_by_PET_MAD_J_per_m2": 1.5, "given_back_as_sides_relax_J_per_m2": {"film": 0.09, "ceramic": 0.19}, "contact_angle_degrees": 0, "metal_surface_energy_J_per_m2": 0.59, "ceramic_surface_energy_mean_of_both_faces_J_per_m2": 2.76, "first_layer_above_highest_ceramic_atom_angstrom": 2.53, "first_layer_to_nearest_ceramic_atom": {"Sn–Ta": {"least_angstrom": 2.84, "mean_angstrom": 3.12, "film_atoms": 16, "film_atoms_near_the_least": 8, "near_means_within_angstrom": 0.35}, "Sn–Si": {"least_angstrom": 2.76, "mean_angstrom": 2.98, "film_atoms": 16, "film_atoms_near_the_least": 10, "near_means_within_angstrom": 0.35}}, "in_the_top_angstrom_of_a_cell_of_the_bare_face": "2 Si and 1 Ta", "area_angstrom2": 137.7, "film_principal_strains": [-0.0007, -0.0693], "angle_as_laid_between_film_shortest_in_plane_bond_and_face_shortest_repeat_degrees": 5.2, "k_mesh": [3, 3, 1], "crystals": ["TaSi₂ is indexed in P6422, with a = 4.767 Å, c = 6.556 Å, as DFT relaxed it. It started from the Crystallography Open Database's entry 1532207, which PET-MAD relaxed first."], "structure_relaxed_by_PET_MAD": {"cell_angstrom": [[-11.916, 4.128, 0.0], [2.383, -12.384, 0.0], [0.0, 0.0, 33.707]], "elements": ["Ta", "Ta", "Ta", "Ta", "Ta", "Ta", "Ta", "Si", "Si", "Si", "Si", "Si", "Si", "Si", "Si", "Si", "Si", "Si", "Si", "Si", "Si", "Ta", "Ta", "Ta", "Ta", "Ta", "Ta", "Ta", "Si", "Si", "Si", "Si", "Si", "Si", "Si", "Si", "Si", "Si", "Si", "Si", "Si", "Si", "Ta", "Ta", "Ta", "Ta", "Ta", "Ta", "Ta", "Si", "Si", "Si", "Si", "Si", "Si", "Si", "Si", "Si", "Si", "Si", "Si", "Si", "Si", "Ta", "Ta", "Ta", "Ta", "Ta", "Ta", "Ta", "Si", "Si", "Si", "Si", "Si", "Si", "Si", "Si", "Si", "Si", "Si", "Si", "Si", "Si", "Ta", "Ta", "Ta", "Ta", "Ta", "Ta", "Ta", "Si", "Si", "Si", "Si", "Si", "Si", "Si", "Si", "Si", "Si", "Si", "Si", "Si", "Si", "Ta", "Ta", "Ta", "Ta", "Ta", "Ta", "Ta", "Si", "Si", "Si", "Si", "Si", "Si", "Si", "Si", "Si", "Si", "Si", "Si", "Si", "Si", "Sn", "Sn", "Sn", "Sn", "Sn", "Sn", "Sn", "Sn", "Sn", "Sn", "Sn", "Sn", "Sn", "Sn", "Sn", "Sn", "Sn", "Sn", "Sn", "Sn", "Sn", "Sn", "Sn", "Sn", "Sn", "Sn", "Sn", "Sn", "Sn", "Sn", "Sn", "Sn", "Sn", "Sn", "Sn", "Sn", "Sn", "Sn", "Sn", "Sn", "Sn", "Sn", "Sn", "Sn", "Sn", "Sn", "Sn", "Sn", "Sn", "Sn", "Sn", "Sn", "Sn", "Sn", "Sn", "Sn", "Sn", "Sn", "Sn", "Sn", "Sn", "Sn", "Sn", "Sn"], "positions_angstrom": [[-2.382, -8.255, 5.676], [-4.765, -4.127, 5.676], [-7.148, 0.001, 5.676], [-9.532, -4.127, 5.676], [0.001, -4.127, 5.676], [-2.382, 0.001, 5.676], [-7.148, -8.255, 5.676], [-4.745, -6.844, 5.501], [-7.128, -2.716, 5.501], [-9.512, 1.412, 5.501], [0.022, -6.844, 5.501], [-2.362, -2.716, 5.501], [-4.745, 1.412, 5.501], [-9.512, -6.844, 5.501], [-2.402, -5.54, 5.5], [-4.785, -1.412, 5.5], [-4.785, -9.668, 5.5], [-9.552, -1.412, 5.5], [-0.019, -1.412, 5.5], [-0.019, -9.668, 5.5], [-7.168, -5.54, 5.5], [-5.958, -6.192, 7.782], [-8.341, -2.064, 7.782], [-10.724, 2.064, 7.782], [-1.191, -6.192, 7.782], [-3.574, -2.064, 7.782], [-5.958, 2.064, 7.782], [1.192, -10.32, 7.782], [-3.506, -4.773, 7.76], [-5.889, -0.645, 7.76], [-5.889, -8.901, 7.76], [-10.656, -0.645, 7.76], [-1.122, -0.645, 7.76], [-1.122, -8.901, 7.76], [-8.272, -4.773, 7.76], [-3.643, -7.611, 7.76], [-6.026, -3.483, 7.76], [-8.41, 0.645, 7.76], [1.124, -7.611, 7.76], [-1.26, -3.483, 7.76], [-3.643, 0.645, 7.76], [-8.41, -7.611, 7.76], [-3.575, -6.192, 9.962], [-5.958, -2.064, 9.962], [-8.342, 2.064, 9.962], [1.192, -6.192, 9.962], [-1.192, -2.064, 9.962], [-1.192, -10.32, 9.962], [-8.342, -6.192, 9.962], [-1.134, -7.601, 9.962], [-3.518, -3.473, 9.962], [-5.901, 0.655, 9.962], [-8.284, -3.473, 9.962], [-10.668, 0.655, 9.962], [1.249, -11.729, 9.962], [-5.901, -7.601, 9.962], [-6.015, -4.783, 9.962], [-8.399, -0.655, 9.962], [-10.782, 3.473, 9.962], [-1.249, -4.783, 9.962], [-3.632, -0.655, 9.962], [-3.632, -8.911, 9.962], [1.134, -8.911, 9.962], [-2.382, -8.26, 12.161], [-4.769, -4.132, 12.161], [-7.151, -0.002, 12.16], [-9.535, -4.134, 12.155], [-0.001, -4.128, 12.15], [-2.387, -0.003, 12.162], [-7.15, -8.258, 12.16], [-4.76, -6.951, 12.139], [-7.149, -2.822, 12.147], [-9.524, 1.308, 12.144], [0.004, -6.945, 12.146], [-2.38, -2.82, 12.14], [-4.763, 1.307, 12.147], [-9.534, -6.948, 12.146], [-2.385, -5.438, 12.143], [-4.772, -1.312, 12.14], [-4.768, -9.57, 12.147], [-9.53, -1.32, 12.146], [-0.002, -1.31, 12.141], [-0.006, -9.57, 12.148], [-7.157, -5.441, 12.144], [-5.959, -6.201, 14.296], [-8.344, -2.078, 14.322], [-10.721, 2.068, 14.303], [-1.194, -6.188, 14.306], [-3.575, -2.068, 14.298], [-3.572, -10.324, 14.312], [1.182, -10.324, 14.316], [-3.513, -4.803, 14.344], [-5.896, -0.7, 14.334], [-5.885, -8.92, 14.345], [-10.658, -0.65, 14.307], [-1.127, -0.674, 14.342], [-1.137, -8.936, 14.361], [-8.284, -4.815, 14.345], [-3.635, -7.564, 14.339], [-6.022, -3.467, 14.346], [-8.396, 0.67, 14.353], [1.125, -7.608, 14.321], [-1.253, -3.444, 14.333], [-3.644, 0.666, 14.354], [-8.41, -7.584, 14.341], [-3.568, -6.173, 16.564], [-5.958, -2.103, 16.552], [-8.285, 2.059, 16.545], [-10.737, -2.053, 16.427], [-1.176, -2.048, 16.546], [-1.242, -10.324, 16.579], [-8.374, -6.225, 16.551], [-1.192, -7.602, 16.518], [-3.474, -3.453, 16.461], [-5.955, 0.589, 16.471], [-8.391, -3.506, 16.523], [-10.686, 0.637, 16.486], [1.071, -11.728, 16.463], [-5.957, -7.594, 16.507], [-6.071, -4.815, 16.459], [-8.308, -0.651, 16.528], [-10.594, 3.462, 16.466], [-1.168, -4.758, 16.486], [-3.588, -0.669, 16.513], [-3.564, -8.86, 16.477], [1.172, -8.875, 16.529], [-1.221, -8.527, 19.274], [-2.609, -2.16, 19.139], [-4.326, -7.443, 19.199], [-5.536, -1.024, 19.265], [-7.138, -6.231, 19.2], [-8.579, -0.065, 19.259], [1.786, -9.473, 19.182], [0.289, -3.33, 19.101], [-1.814, -5.582, 19.087], [-2.953, 0.858, 19.249], [-4.767, -4.244, 18.837], [-6.039, 1.956, 18.895], [-7.732, -3.133, 19.18], [-9.119, 2.937, 19.227], [-10.721, -2.313, 19.28], [-11.95, 3.981, 18.861], [1.006, -6.275, 22.206], [-0.193, -0.102, 22.312], [-1.992, -5.278, 22.24], [-3.188, 0.926, 22.251], [-4.949, -4.241, 22.305], [-6.138, 1.973, 22.291], [-7.92, -3.181, 22.314], [-9.128, 2.978, 22.23], [-1.108, -8.471, 22.31], [-2.34, -2.251, 22.201], [-4.11, -7.403, 22.242], [-5.33, -1.236, 22.232], [-7.105, -6.385, 22.231], [-8.289, -0.159, 22.329], [-10.042, -5.357, 22.287], [-11.313, 0.871, 22.279], [-1.629, -8.277, 25.273], [-2.82, -2.085, 25.273], [-4.608, -7.245, 25.273], [-5.799, -1.053, 25.273], [-7.587, -6.213, 25.273], [-8.778, -0.021, 25.273], [1.351, -9.309, 25.273], [0.159, -3.117, 25.273], [-1.48, -5.439, 25.273], [-2.671, 0.753, 25.273], [-4.459, -4.407, 25.273], [-5.65, 1.785, 25.273], [-7.438, -3.375, 25.273], [-8.63, 2.817, 25.273], [-10.417, -2.343, 25.273], [-11.609, 3.849, 25.273], [0.755, -6.213, 28.207], [-0.437, -0.021, 28.207], [-2.224, -5.181, 28.207], [-3.416, 1.011, 28.207], [-5.204, -4.149, 28.207], [-6.395, 2.043, 28.207], [-8.183, -3.117, 28.207], [-9.374, 3.075, 28.207], [-0.884, -8.534, 28.207], [-2.075, -2.342, 28.207], [-3.863, -7.502, 28.207], [-5.055, -1.31, 28.207], [-6.842, -6.47, 28.207], [-8.034, -0.278, 28.207], [-9.821, -5.438, 28.207], [-11.013, 0.754, 28.207]]}, "structure_relaxed_by_DFT": {"cell_angstrom": [[-11.916, 4.128, 0.0], [2.383, -12.384, 0.0], [0.0, 0.0, 33.707]], "elements": ["Ta", "Ta", "Ta", "Ta", "Ta", "Ta", "Ta", "Si", "Si", "Si", "Si", "Si", "Si", "Si", "Si", "Si", "Si", "Si", "Si", "Si", "Si", "Ta", "Ta", "Ta", "Ta", "Ta", "Ta", "Ta", "Si", "Si", "Si", "Si", "Si", "Si", "Si", "Si", "Si", "Si", "Si", "Si", "Si", "Si", "Ta", "Ta", "Ta", "Ta", "Ta", "Ta", "Ta", "Si", "Si", "Si", "Si", "Si", "Si", "Si", "Si", "Si", "Si", "Si", "Si", "Si", "Si", "Ta", "Ta", "Ta", "Ta", "Ta", "Ta", "Ta", "Si", "Si", "Si", "Si", "Si", "Si", "Si", "Si", "Si", "Si", "Si", "Si", "Si", "Si", "Ta", "Ta", "Ta", "Ta", "Ta", "Ta", "Ta", "Si", "Si", "Si", "Si", "Si", "Si", "Si", "Si", "Si", "Si", "Si", "Si", "Si", "Si", "Ta", "Ta", "Ta", "Ta", "Ta", "Ta", "Ta", "Si", "Si", "Si", "Si", "Si", "Si", "Si", "Si", "Si", "Si", "Si", "Si", "Si", "Si", "Sn", "Sn", "Sn", "Sn", "Sn", "Sn", "Sn", "Sn", "Sn", "Sn", "Sn", "Sn", "Sn", "Sn", "Sn", "Sn", "Sn", "Sn", "Sn", "Sn", "Sn", "Sn", "Sn", "Sn", "Sn", "Sn", "Sn", "Sn", "Sn", "Sn", "Sn", "Sn", "Sn", "Sn", "Sn", "Sn", "Sn", "Sn", "Sn", "Sn", "Sn", "Sn", "Sn", "Sn", "Sn", "Sn", "Sn", "Sn", "Sn", "Sn", "Sn", "Sn", "Sn", "Sn", "Sn", "Sn", "Sn", "Sn", "Sn", "Sn", "Sn", "Sn", "Sn", "Sn"], "positions_angstrom": [[-2.382, -8.255, 5.676], [-4.765, -4.127, 5.676], [-7.148, 0.001, 5.676], [-9.532, -4.127, 5.676], [0.001, -4.127, 5.676], [-2.382, 0.001, 5.676], [-7.148, -8.255, 5.676], [-4.745, -6.844, 5.501], [-7.128, -2.716, 5.501], [-9.512, 1.412, 5.501], [0.022, -6.844, 5.501], [-2.362, -2.716, 5.501], [-4.745, 1.412, 5.501], [-9.512, -6.844, 5.501], [-2.402, -5.54, 5.5], [-4.785, -1.412, 5.5], [-4.785, -9.668, 5.5], [-9.552, -1.412, 5.5], [-0.019, -1.412, 5.5], [-0.019, -9.668, 5.5], [-7.168, -5.54, 5.5], [-5.958, -6.192, 7.782], [-8.341, -2.064, 7.782], [-10.724, 2.064, 7.782], [-1.191, -6.192, 7.782], [-3.574, -2.064, 7.782], [-5.958, 2.064, 7.782], [1.192, -10.32, 7.782], [-3.506, -4.773, 7.76], [-5.889, -0.645, 7.76], [-5.889, -8.901, 7.76], [-10.656, -0.645, 7.76], [-1.122, -0.645, 7.76], [-1.122, -8.901, 7.76], [-8.272, -4.773, 7.76], [-3.643, -7.611, 7.76], [-6.026, -3.483, 7.76], [-8.41, 0.645, 7.76], [1.124, -7.611, 7.76], [-1.26, -3.483, 7.76], [-3.643, 0.645, 7.76], [-8.41, -7.611, 7.76], [-3.575, -6.192, 9.962], [-5.958, -2.064, 9.962], [-8.342, 2.064, 9.962], [1.192, -6.192, 9.962], [-1.192, -2.064, 9.962], [-1.192, -10.32, 9.962], [-8.342, -6.192, 9.962], [-1.134, -7.601, 9.962], [-3.518, -3.473, 9.962], [-5.901, 0.655, 9.962], [-8.284, -3.473, 9.962], [-10.668, 0.655, 9.962], [1.249, -11.729, 9.962], [-5.901, -7.601, 9.962], [-6.015, -4.783, 9.962], [-8.399, -0.655, 9.962], [-10.782, 3.473, 9.962], [-1.249, -4.783, 9.962], [-3.632, -0.655, 9.962], [-3.632, -8.911, 9.962], [1.134, -8.911, 9.962], [-2.384, -8.256, 12.154], [-4.768, -4.127, 12.16], [-7.151, 0.0, 12.154], [-9.532, -4.134, 12.149], [-0.004, -4.12, 12.144], [-2.388, 0.001, 12.159], [-7.149, -8.254, 12.156], [-4.76, -6.954, 12.146], [-7.152, -2.818, 12.159], [-9.522, 1.308, 12.15], [-0.003, -6.946, 12.146], [-2.384, -2.818, 12.145], [-4.767, 1.304, 12.153], [-9.534, -6.949, 12.151], [-2.387, -5.431, 12.152], [-4.774, -1.301, 12.148], [-4.766, -9.563, 12.152], [-9.529, -1.314, 12.15], [-0.006, -1.3, 12.15], [-0.012, -9.559, 12.152], [-7.156, -5.433, 12.149], [-5.968, -6.199, 14.311], [-8.355, -2.072, 14.357], [-10.716, 2.073, 14.316], [-1.186, -6.185, 14.329], [-3.571, -2.054, 14.312], [-3.574, -10.319, 14.328], [1.177, -10.32, 14.324], [-3.519, -4.796, 14.356], [-5.895, -0.687, 14.349], [-5.882, -8.911, 14.352], [-10.654, -0.638, 14.301], [-1.121, -0.654, 14.36], [-1.143, -8.929, 14.38], [-8.286, -4.81, 14.359], [-3.636, -7.564, 14.354], [-6.02, -3.465, 14.355], [-8.399, 0.664, 14.366], [1.111, -7.614, 14.307], [-1.253, -3.433, 14.337], [-3.646, 0.672, 14.372], [-8.419, -7.591, 14.355], [-3.572, -6.167, 16.578], [-5.958, -2.094, 16.554], [-8.286, 2.071, 16.535], [-10.743, -2.057, 16.371], [-1.171, -2.03, 16.55], [-1.246, -10.314, 16.61], [-8.377, -6.23, 16.553], [-1.213, -7.602, 16.571], [-3.479, -3.445, 16.49], [-5.984, 0.594, 16.499], [-8.411, -3.5, 16.567], [-10.683, 0.627, 16.526], [1.063, -11.708, 16.507], [-5.969, -7.589, 16.54], [-6.078, -4.808, 16.494], [-8.313, -0.633, 16.6], [-10.595, 3.457, 16.501], [-1.149, -4.741, 16.503], [-3.576, -0.668, 16.55], [-3.554, -8.852, 16.5], [1.176, -8.866, 16.54], [-1.161, -8.57, 19.305], [-2.564, -2.151, 19.116], [-4.285, -7.39, 19.215], [-5.529, -1.005, 19.243], [-7.116, -6.223, 19.16], [-8.548, -0.062, 19.325], [1.805, -9.486, 19.177], [0.324, -3.329, 19.136], [-1.757, -5.629, 19.048], [-2.955, 0.856, 19.257], [-4.738, -4.222, 18.87], [-6.027, 1.992, 18.883], [-7.688, -3.118, 19.198], [-9.046, 2.936, 19.209], [-10.663, -2.333, 19.198], [-11.931, 3.964, 18.889], [1.027, -6.315, 22.122], [-0.15, -0.127, 22.17], [-1.963, -5.29, 22.155], [-3.157, 0.907, 22.205], [-4.905, -4.237, 22.178], [-6.117, 1.97, 22.167], [-7.888, -3.183, 22.236], [-9.118, 2.997, 22.171], [-1.108, -8.483, 22.247], [-2.323, -2.258, 22.136], [-4.111, -7.407, 22.178], [-5.309, -1.226, 22.177], [-7.079, -6.365, 22.168], [-8.283, -0.151, 22.261], [-10.026, -5.367, 22.219], [-11.303, 0.838, 22.212], [-1.638, -8.271, 25.212], [-2.829, -2.079, 25.212], [-4.617, -7.239, 25.212], [-5.808, -1.047, 25.212], [-7.596, -6.207, 25.212], [-8.788, -0.015, 25.212], [1.341, -9.303, 25.212], [0.15, -3.111, 25.212], [-1.489, -5.433, 25.212], [-2.68, 0.759, 25.212], [-4.468, -4.401, 25.212], [-5.66, 1.791, 25.212], [-7.447, -3.369, 25.212], [-8.639, 2.823, 25.212], [-10.426, -2.337, 25.212], [-11.618, 3.855, 25.212], [0.746, -6.207, 28.146], [-0.446, -0.015, 28.146], [-2.234, -5.175, 28.146], [-3.425, 1.017, 28.146], [-5.213, -4.143, 28.146], [-6.404, 2.049, 28.146], [-8.192, -3.111, 28.146], [-9.384, 3.081, 28.146], [-0.893, -8.528, 28.146], [-2.085, -2.336, 28.146], [-3.872, -7.496, 28.146], [-5.064, -1.304, 28.146], [-6.851, -6.464, 28.146], [-8.043, -0.272, 28.146], [-9.83, -5.432, 28.146], [-11.022, 0.76, 28.146]]}, "work_of_adhesion_is_capped": "The calculated work to part is larger than the metal's own work of cohesion, so the work of adhesion is the latter. The work to part is the interface's, and a margin of under about 0.1 J/m² doesn't settle which would break first.", "run_times": ["search of a film's placings with PET-MAD (190 atoms): 102 s on 16 vCPUs (Intel Xeon).", "r²SCAN+rVV10 relaxation of a slab (190 atoms): 242 s on 60 vCPUs (AMD EPYC).", "r²SCAN+rVV10 relaxation of a slab, 4 runs (64 to 126 atoms): 78 to 793 s each on 16 vCPUs (AMD EPYC)."]}